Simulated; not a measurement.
{"formula": "LaYRh2", "space_group": "Amm2", "property": "Bader charges", "method": {"name": "r²SCAN, with Bader's analysis of the density", "program": "our DFT code", "known_error": "In our tests on over 100 crystals, our DFT code's and VASP's mean charges of an element differed by 0.01 e in the median, and by about 0.3 e at most, in perchlorates, where our DFT code's match a calculation with all the electrons."}, "notes": ["Sites are numbered by element in the order of the structure's list, and are given only where an element's atoms differ by 0.05 e or more.", "A Bader charge is not an oxidation state: in a salt it's usually smaller, and in an alloy it also counts how the atoms share the space.", "Our own script averages the atoms' charges, and gives any maximum of the density on a bond between two like atoms of a non-metal or metalloid to those atoms.", "Electrons between the atoms, as in an electride, count as an atom's unless the density has a maximum there."], "values": {"mean_charges_e": {"La": 1.27, "Y": 1.6, "Rh": -1.44}, "charges_of_unlike_sites_e": {"Rh1": -1.49, "Rh2": -1.38}, "mean_basin_volumes_Å3": {"La": 21.6, "Y": 16.1, "Rh": 25.7}}, "structure": {"cell": {"a": 4.176, "b": 3.902, "c": 10.94}, "sites": [["La", "2a", 0, 0, 0], ["Y", "2b", 0.5, 0, 0.2816], ["Rh", "2a", 0, 0, 0.7328], ["Rh", "2b", 0.5, 0, 0.5602]], "relaxed_in": "r²SCAN", "starting_structure": "a calculated one from the Alexandria database"}, "ground_state": {"method": "r²SCAN", "program": "our DFT code", "energy_above_hull_meV_per_atom": 67, "magnetic_order": "none"}, "run_times": {"this_property": ["Our DFT code, r²SCAN single point with Bader charges (4 atoms, 2,352 k-points): 47 s on 4 vCPUs (AMD EPYC)."]}}